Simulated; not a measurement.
{"formula": "IrSiS", "space_group": "P2_1/c", "property": "band gap under pressure", "method": {"name": "r²SCAN, from cells of slightly less and more volume with the shape and atoms relaxed, at 0 K", "program": "dft", "known_error": "In our tests of r²SCAN on nine mostly stiff crystals without moments, the gap's dE/d ln V was on average 1.0 eV from the measured one and its dE/dP 7 meV per GPa, though a soft crystal's error per GPa can be many times that."}, "notes": ["The slopes leave out spin–orbit coupling, which can change them.", "The remaining notes are on the crystal's structure and ground state.", "The gap in r²SCAN is typically 20 to 30% too narrow, by our tests."], "values": {"gap_slope_with_pressure_meV_per_GPa": 13.5, "gap_slope_with_log_volume_eV": -2.28, "least_direct_gap_slope_with_log_volume_eV": -2.23, "hydrostatic_bulk_modulus_GPa": 168}, "structure": {"cell": {"a": 5.861, "b": 5.896, "c": 5.954, "beta": 111.6}, "sites": [["Ir", "4e", 0.2283, 0.005, 0.2079], ["Si", "4e", 0.1606, 0.1304, 0.8164], ["S", "4e", 0.3392, 0.6126, 0.1355]], "relaxed_in": "r²SCAN", "starting_structure": "a guess, made by putting other elements into another crystal's structure, and relaxing or resizing it with learned potentials"}, "ground_state": {"method": "r²SCAN", "program": "dft", "energy_above_hull_meV_per_atom": 0, "band_gap_eV": 1.29, "band_gap_with_spin_orbit_eV": 1.21, "magnetic_order": "none"}, "notes_on_the_results": {"notes": ["With 2% less and more volume (steps of 0.02 in ln V), and the shape and atoms relaxed, the pressure changes by +3.53 and −3.21 GPa, which is a bulk modulus of 168 GPa. Each 1% of volume changes a by 0.37%, b by 0.29% and c by 0.29%, and the angles too.", "The r²SCAN gap changes by +47 meV when squeezed and by −44 meV when stretched, so dE/d ln V is −2.28 eV and dE/dP is 13.5 meV per GPa.", "The least direct gap changes by +45 meV when squeezed and by −44 meV when stretched, so its dE/d ln V is −2.23 eV and its dE/dP is 13.2 meV per GPa."]}, "run_times": {"this_property": ["r²SCAN relaxation in a fixed cell, 7 runs (12 atoms, 192 k-points): from 14 s (4 steps) to 27 s (5 steps) on 16 vCPUs (AMD EPYC), summing to 2.2 min.", "r²SCAN single point with band energies, 3 runs (12 atoms, 48 k-points): from 13 s (bands at 55 k-points) to 15 s (bands at 59 k-points) on 4 vCPUs (AMD EPYC), summing to 42 s.", "Together these used 37 vCPU-minutes."]}}